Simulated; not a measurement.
{"formula": "Rb2Zn2AsP", "space_group": "P-6m2", "property": "point defect", "of": {"defect": "As on P's site"}, "method": {"name": "r²SCAN+rVV10 supercell at one k-point, searched from several starting structures in PBEsol, corrected for its size, and set against HSE06's band edges", "program": "VASP 6.6.1, with our DFT code for the band edges and the permittivity, and pydefect 0.10.1 for the correction"}, "notes": ["Charges from +2 to −2 were calculated, in a supercell of 54 atoms whose images lie 10.8 Å apart. There, at one mean-value k-point, away from Γ, VASP relaxed 17 defect structures with PBEsol, and then, with r²SCAN+rVV10, the best at each charge that the defect held. A relaxation stops, often at its first step in the second functional, once it is predicted to gain under 4 meV more in the first or 8 meV in the second, and that gain is counted. One that runs out of steps may have up to 50 meV left. The size correction (after Kumagai and Oba) uses a static permittivity of 6.7 to 13.0 by axis.", "An electron that might trap itself beside it wasn't sought. Only the nearest neighbours are listed, so longer bonds may be left out."], "caution": "Some of these results are doubtful; see the notes after them.", "values": {"host_band_gap_eV": 1.18, "stable_charges": [0], "transition_levels": [], "formation_energy_with_fermi_level_at_valence_band_top_eV": {"0": 0.01}, "formation_energy_with_fermi_level_in_mid_gap_eV": 0.01, "growth_for_these_energies": {"favours_the_defect": "most", "chemical_potentials_from_elements_at_0_K_eV": {"As": -0.67, "P": -0.61}, "in_equilibrium_with": ["the phases into which the crystal would decompose, in its place", "solid RbZnAs (structure by analogy)", "solid RbZnP (structure by analogy)"]}}, "structure": {"cell": {"a": 4.144, "c": 10.777}, "sites": [["Rb", "2g", 0, 0, 0.2472], ["Zn", "1c", "1/3", "2/3", 0], ["Zn", "1f", "2/3", "1/3", 0.5], ["As", "1d", "1/3", "2/3", 0.5], ["P", "1e", "2/3", "1/3", 0]], "relaxed_in": "r²SCAN+rVV10", "starting_structure": "a calculated one from the Open Quantum Materials Database"}, "ground_state": {"method": "r²SCAN+rVV10", "program": "our DFT code", "energy_above_hull_meV_per_atom": 7, "magnetic_order": "none"}, "notes_on_the_results": {"notes": ["Aligned by the mean electrostatic potential, HSE06's valence-band top lies 0.23 eV below r²SCAN+rVV10's, and its conduction-band bottom 0.14 eV above r²SCAN+rVV10's, whose gap is 0.81 eV with the supercell's settings. Unless it is said below, a deep level stays put while those edges move, so its depth changes by that edge's shift.", "The defect is neutral at every Fermi level, with no level in the gap.", "At a charge of 0, it has 3 Zn at 2.47 Å, where P had 3 Zn at 2.39 Å.", "These energies put the crystal 7 meV per atom above its competing phases of other formulas, which is within the functional's error, so it is taken as level with them, which narrows the chemical potentials' range or fixes them.", "These numbers aren't settled, and are only for information. With the Fermi level at the valence-band top, the formation energy came out at 2.74 eV at a charge of +2.", "The remaining notes are on the crystal's structure and ground state.", "At its size, the gap in r²SCAN+rVV10 is typically 20 to 40% too narrow, by our tests, and can be under half the real one."], "on_the_method": {"known_error": "This sort of defect wasn't checked systematically, but donors' levels deeper than 0.1 eV were 0.4 eV from measured ones on average, and anion vacancies' 0.6 eV; formation energies were 0.5 eV off for Schottky and Frenkel pairs, nearly all in halides, and a like calculation of neutral oxygen vacancies was 0.8 eV off."}}, "run_times": {"this_property": ["Our DFT code, r²SCAN single point, 2 runs (6 atoms): 12 s (324 k-points) and 13 s (108 k-points) on 4 vCPUs (Intel Xeon).", "Our DFT code, r²SCAN single point with band energies, 3 runs (6 atoms): from 11 s (192 k-points, bands at 3 k-points) to 33 s (192 k-points, bands at 87 k-points) on 4 vCPUs (Intel Xeon), summing to 56 s.", "Our DFT code, HSE06 single point with band energies (6 atoms, 147 k-points, bands at 1 k-point): 38 s on 16 vCPUs (Intel Xeon).", "Our DFT code, r²SCAN DFPT Γ-point phonons, permittivity and Born charges with their ground state (6 atoms, 192 k-points, 3,200-point k-mesh for the density and further k-points of its own for the field's response): 1.7 min on 16 vCPUs (Intel Xeon).", "pydefect, finite-size charge corrections, 14 runs: 2 to 3 s each on 4 vCPUs, summing to 30 s.", "Its runs, timed or not, include those on the perfect crystal, and any on an element, but not those behind its hull of competing phases."]}}